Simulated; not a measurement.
{"formula": "K2ThIrO6", "space_group": "Fm-3m", "property": "orbital make-up of the electronic states", "method": {"name": "r²SCAN, with Löwdin's projections of the states", "program": "our DFT code", "known_error": "In our tests on 61 crystals, our DFT code and VASP agreed within 0.05 eV on a centre and 1 point on a share nine times in ten, but another choice of orbitals often changes a share by 10 to 60% of itself, and typically moves a centre by 0.1 eV, or by 0.3 for an early metal's d and 0.7 for a metal's p."}, "notes": ["Our DFT code projects the states on free atoms' orbitals, made orthogonal by Löwdin's method, and our own script averages over energy, so counts and shares are approximate.", "A shell's centre is the mean energy of the middle 80% of its filled states, over all its element's atoms, and its marks are the means around their 10% and 90% points. Its count includes its share of the bonds, so a formally empty shell has one too.", "What a shell has below the lowest energy that is counted, as in the 2s bands of N, O and F, is left out, so its count can be short.", "Energies are from the valence-band top, and states are counted down to −12 eV, or −17 for K 3p. A shell may have gaps between its marks, so its centre is a mean and needn't be a level. Weight in a distant band can pull a mark far out, and the centre too.", "The shares of the highest filled and the lowest empty state are means over any states that are degenerate with them. Those within 0.3 eV can differ, since a flatter band nearby can outweigh that state.", "In reality the 5f states of Th are much changed by spin–orbit coupling and by correlation, which are left out, so their figures are only a rough guide.", "The rest of the states lies in shells that aren't named, such as most elements' outer s, or in no orbital, as between the atoms. Most metals' empty p shells aren't projected on, so their neighbours' counts and shares take in part of that weight.", "The d shell of Th is wide enough to take in part of the neighbours' states, so its weight in the filled states can be too high.", "The f shell of Th is empty in the free atom, so its count is mixed in from other states, and its weight in the filled states depends much on the projection.", "The remaining notes are on the crystal's structure and ground state.", "The ground state's two gaps alone don't show whether spin–orbit coupling has inverted the bands.", "The magnetic orders were compared without spin–orbit coupling, which is strong on Ir, and can change which is lowest.", "r²SCAN can choose the wrong magnetic order, or give one to a crystal that really has none."], "caution": "The crystal's structure or ground state is in some doubt; see the notes after the results.", "structure": {"cell": {"a": 8.415}, "sites": [["K", "8c", 0.25, 0.25, 0.25], ["Th", "4a", 0, 0, 0], ["Ir", "4b", 0.5, 0.5, 0.5], ["O", "24e", 0.2714, 0, 0]], "relaxed_in": "r²SCAN", "starting_structure": "a calculated one from the Alexandria database"}, "values": {"filled_shells": {"K 3p": {"electrons_per_atom": 6.0, "centre_eV": -12.49, "lower_mark_eV": -12.6, "upper_mark_eV": -12.4}, "Th 6d": {"electrons_per_atom": 1.5, "centre_eV": -3.26, "lower_mark_eV": -6.4, "upper_mark_eV": -1.3}, "Th 5f": {"electrons_per_atom": 0.7, "centre_eV": -2.39, "lower_mark_eV": -5.0, "upper_mark_eV": -0.9}, "Ir 5d": {"electrons_per_atom": 5.9, "centre_eV": -5.1, "lower_mark_eV": -6.5, "upper_mark_eV": -0.5}, "O 2p": {"electrons_per_atom": 4.8, "centre_eV": -2.69, "lower_mark_eV": -5.8, "upper_mark_eV": -0.9}}, "shares_within_0.3_eV_of_the_valence_band_top_percent": {"O 2p": 62, "Ir 5d": 34, "Th 5f": 1, "the rest": 2}, "shares_within_0.3_eV_of_the_conduction_band_bottom_percent": {"Ir 5d": 52, "O 2p": 30, "Th 6d": 15, "Th 5f": 1, "the rest": 2}, "shares_of_the_highest_filled_state_percent": {"O 2p": 64, "Ir 5d": 34, "the rest": 2}, "shares_of_the_lowest_empty_state_percent": {"Ir 5d": 54, "O 2p": 24, "Th 6d": 19, "the rest": 2}}, "ground_state": {"method": "r²SCAN", "program": "our DFT code", "energy_above_hull_meV_per_atom": 28, "magnetic_order": "antiferromagnetic"}, "notes_on_the_results": {"notes": ["The highest energy at which K 3p holds most of the states is −12.39 eV, and the next band begins 5.30 eV above that.", "These states are calculated without spin–orbit coupling, which would split Ir 5d, Th 5f and Th 6d, and could mix or swap the make-up of the band edges.", "The remaining notes are on the crystal's structure and ground state.", "Without a U, the gap in r²SCAN of a compound with moments on an open d shell can be several times too narrow."]}, "run_times": {"this_property": ["Our DFT code, r²SCAN single point with density of states (20 atoms, 100 k-points, 700-point k-mesh for the density of states, spin-polarised): 51 s on 16 vCPUs (Intel Xeon)."]}}